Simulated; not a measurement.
{"formula": "Ta2OTe4Br10", "space_group": "P-1", "property": "refractive index and optical absorption", "method": {"name": "r²SCAN+rVV10 by independent particles, moved to HSE06's gap, without excitons, local fields, phonons or spin–orbit coupling", "program": "dft", "known_error": "In our tests on three crystals of molecules or rare-gas atoms the refractive index was 6 to 9% too high, partly because their relaxed cells are denser than the measured ones."}, "notes": ["If p, d or f levels of Te form a band edge, spin–orbit coupling mixes them, which can brighten a weak or forbidden transition, though not one that parity forbids, and can shrink the spread between polarisations.", "The onsets rest on HSE06's gap, which is too narrow in such crystals, and leave out excitons, which lower a real edge and so take back much of that error, or reverse it. In our two tests, that gap lay 0.3 and 0.4 eV above the measured edge of absorption.", "Coordinates of k are in the reciprocal axes of the conventional cell."], "caution": "Some of these results are doubtful; see the notes after them.", "structure": {"cell": {"a": 6.898, "b": 8.755, "c": 9.19, "alpha": 98.13, "beta": 86.6, "gamma": 105.94}, "sites": [["Ta", "2i", 0.0093, 0.8577, 0.1329], ["O", "1a", 0, 0, 0], ["Te", "2i", 0.3222, 0.4034, 0.3386], ["Te", "2i", 0.4222, 0.6934, 0.5055], ["Br", "2i", 0.0219, 0.6595, 0.3206], ["Br", "2i", 0.1241, 0.9738, 0.6609], ["Br", "2i", 0.1628, 0.6964, 0.9409], ["Br", "2i", 0.3398, 0.3042, 0.9256], ["Br", "2i", 0.3665, 0.0219, 0.2096]], "relaxed_in": "r²SCAN+rVV10", "starting_structure": "a calculated one from the Materials Project"}, "values": {"refractive_index_at_long_wavelengths": 2.71, "electronic_permittivity": 7.36, "refractive_index_at_589_nm": 2.54, "refractive_index_at_589_nm_by_polarisation": {"at 37° from b": 2.18, "at 23° from a": 2.56, "at 51° from c": 2.9}, "birefringence_at_long_wavelengths": 0.718, "birefringence_at_589_nm": 0.712, "abbe_number": null, "onset_of_direct_absorption_at_1_per_μm_eV": 1.46, "onset_above_band_gap_eV": 0.15, "onset_of_direct_absorption_at_10_per_μm_eV": 1.53, "direct_absorption_at_589_nm_per_μm": 9.2, "efficiency_of_an_ideal_solar_cell_0.5_μm_thick_by_direct_absorption_percent": 28.3}, "ground_state": {"method": "r²SCAN+rVV10", "program": "dft", "energy_above_hull_meV_per_atom": 4, "magnetic_order": "none"}, "notes_on_the_results": {"notes": ["Every transition is moved up by 0.36 eV, which makes the least direct gap 1.46 eV, as in HSE06. The band gap in HSE06 is 1.32 eV, and without phonons nothing is absorbed between the two.", "The transition across r²SCAN+rVV10's least direct gap, at the zone-boundary point k = (0, 0, 0.5), is weak: its Kane energy 2|p|²/m is 0.25 eV, as a mean over polarisations. The first transition at that point whose mean Kane energy is 1 eV or more lies 1.35 eV higher. But absorption is strong just above that gap, so the transition across the least direct gap doesn't describe the edge.", "Some polarisation reaches 1 per μm at 1.46 eV, and at 1.75 eV all of them do, a spread of 0.28 eV. The first polarisation lies at 56° from b and the last at 45° from c, 89° apart.", "Up to 8 eV, the mean ε₂, smoothed by 0.1 eV, has peaks of 4.8 at 1.6 eV and 10 at 3.3 eV.", "Light of 589 nm lies above the direct gap, so the index there is the real part of a complex one, which we haven't tested and which can change fast with the wavelength. The mean index rises by 0.7054 from 656 to 486 nm, for an Abbe number of 2.2, which doesn't count, since the crystal absorbs at or near those wavelengths.", "Sunlight (AM1.5G) offers 35.5 mA/cm² above the band gap of 1.32 eV, of which a film 500 nm thick on a mirror, with no reflection at its front, absorbs 30.2 by direct transitions. With only the radiative loss of a perfect absorber with that gap, a film's efficiency would be 28.3%.", "The remaining notes are on the crystal's structure and ground state.", "In our tests on crystals of molecules, so narrow a gap in r²SCAN+rVV10 was typically 25 to 40% narrower than HSE06's."]}, "run_times": {"this_property": ["HSE06 single point with band energies (17 atoms, 30 k-points, bands at 8 k-points): 31 s on 32 vCPUs (AMD EPYC).", "HSE06 single point (17 atoms, 30 k-points): 25 s on 32 vCPUs (AMD EPYC).", "r²SCAN+rVV10 single point with independent-particle optics (17 atoms, 60 k-points, 185 bands, k·p interpolation between the k-points): 56 s on 16 vCPUs (AMD EPYC).", "r²SCAN+rVV10 single point with independent-particle optics (17 atoms, 60 k-points, 1 k-point for the optics, 38 empty bands): 32 s on 16 vCPUs (AMD EPYC).", "Together these used 53 vCPU-minutes."]}}